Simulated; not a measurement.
{"formula": "Ag2Zn8Ga", "space_group": "C2/m", "property": "relaxed structure and formation energy", "method": {"name": "r²SCAN", "program": "dft", "known_error": "On alloys and other crystals with few anions or none in our tests, it missed measured formation enthalpies by 0.05 eV per atom and volumes by 1.5% on average. Its competing phases and elements may have used any of our builds. Put on one zero, their energies agreed within 0.13 meV per atom in nine of ten, but about one magnetic run in fifty ended in another state."}, "notes": ["The hull is built from a list of measured and predicted phases of these elements, in the same method. Most of those were relaxed by a learned potential and then loosely by DFT, which in a few left the potential's cell as it was.", "In our tests the cohesive energies of 22 transition metals missed by 0.4 eV per atom on average, and a compound carries its elements' errors in proportion.", "The states at the Fermi level are averaged over about 0.1 eV.", "A label such as Zn1 counts that element's sites, in the structure's order.", "The formation energy is relative to fcc Ag, hcp Zn and α-Ga.", "Our list of phases has no other structure of this formula, so none was compared."], "structure": {"cell": {"a": 13.733, "b": 3.87, "c": 6.375, "beta": 101.52}, "sites": [["Ag", "4i", 0.275, 0, 0.3508], ["Zn", "4i", 0.0899, 0, 0.4623], ["Zn", "4i", 0.1799, 0, 0.9168], ["Zn", "4i", 0.3622, 0, 0.8101], ["Zn", "4i", 0.4606, 0, 0.2759], ["Ga", "2a", 0, 0, 0]], "relaxed_in": "r²SCAN", "before_relaxation": {"source": "a calculated one from the Alexandria database", "space_group": "C2/m", "cell": {"a": 13.821, "b": 3.796, "c": 6.826, "beta": 100.26}, "sites": [["Ag", "4i", 0.274, 0, 0.3486], ["Zn", "4i", 0.0912, 0, 0.4692], ["Zn", "4i", 0.1809, 0, 0.92], ["Zn", "4i", 0.3629, 0, 0.8004], ["Zn", "4i", 0.4602, 0, 0.2775], ["Ga", "2a", 0, 0, 0]]}}, "values": {"formation_energy_eV_per_atom": 0.026, "energy_above_hull_meV_per_atom": 57, "cohesive_energy_eV_per_atom": 1.82, "band_gap_eV": 0.0, "states_at_fermi_level_per_eV_per_atom": 0.26, "unenhanced_sommerfeld_coefficient_mJ_per_K2_per_mol_of_atoms": 0.62, "density_g_per_cm3": 8.09, "volume_Å3_per_atom": 15.09, "magnetic_order": "none", "dimensions_of_bonding": 3, "is_polar": false, "nearest_neighbours_Å": {"Zn–Zn": 2.6, "Zn–Ga": 2.63, "Ag–Zn": 2.69}, "neighbours": {"Ag": "10 Zn at 2.69 to 2.93 Å and 2 Ag at 2.89 Å [cuboctahedron]", "Zn1": "8 Zn at 2.61 to 2.91 Å, 3 Ag (1 at 2.77 and 2 at 2.78 Å) and 1 Ga at 2.96 Å [cuboctahedron]", "Zn2": "1 Ga at 2.63 Å, 8 Zn at 2.72 to 2.91 Å and 3 Ag (2 at 2.73 and 1 at 2.81 Å) [cuboctahedron]", "Zn3": "7 Zn at 2.60 to 3.01 Å, 3 Ag (2 at 2.75 and 1 at 2.93 Å) and 2 Ga at 2.81 Å [cuboctahedron]", "Zn4": "9 Zn at 2.60 to 3.01 Å, 1 Ag at 2.69 Å and 2 Ga at 2.74 Å [cuboctahedron]", "Ga": "12 Zn at 2.63 to 2.96 Å [cuboctahedron]"}, "shortest_distances_of_other_pairs_Å": {"Ga–Ga": 3.87, "Ag–Ga": 3.99}, "lowest_mixture_of_other_formulas": [{"formula": "AgZn5", "space_group": "P-62m", "share_of_atoms": 0.727, "formation_energy_eV_per_atom": -0.032, "structure_is_from": "OQMD"}, {"formula": "AgZn2", "space_group": "Fd-3m", "share_of_atoms": 0.182, "formation_energy_eV_per_atom": -0.048, "structure_is_by_analogy": true}, {"formula": "Ga", "share_of_atoms": 0.091}], "energy_above_that_mixture_meV_per_atom": 57}, "notes_on_the_results": {"notes": ["DFT reaches this structure both by itself and after a learned potential has taken the relaxation's first steps. No distortion of lower symmetry was looked for, except any that an order of spins or orbitals brings, so the crystal may be unstable against one.", "No lower state came from starting with parallel spins."]}, "run_times": {"relaxation_and_ground_state": ["The learned potential PET-MAD, first guess at the structure, which DFT may not use (11 atoms): 12 s on 4 vCPUs (AMD EPYC).", "r²SCAN single point, 3 runs (11 atoms): from 13 s (216 k-points, light settings) to 17 s (72 k-points, spin-polarised) on 4 vCPUs (AMD EPYC), summing to 46 s.", "r²SCAN single point, 3 runs (11 atoms): from 9 s (216 k-points, spin-polarised, light settings) to 12 s (600 k-points) on 16 vCPUs (AMD EPYC), summing to 30 s.", "r²SCAN relaxation, 4 runs (11 atoms): from 11 s (96 k-points, 6 steps) to 29 s (600 k-points, 7 steps) on 16 vCPUs (AMD EPYC), summing to 67 s.", "r²SCAN single point with band energies (11 atoms, 270 k-points, bands at 348 k-points): 16 s on 16 vCPUs (AMD EPYC).", "Together these used 34 vCPU-minutes."]}}